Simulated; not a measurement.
{"formula": "NpCuAs2", "space_group": "P4/nmm", "property": "electric field gradients and quadrupole couplings", "method": {"name": "r²SCAN", "program": "dft", "known_error": "In our tests on 74 crystals, none a known magnet or with a U, 83 quadrupole couplings lay typically 10% from the measured ones, but small ones can be far off, and in four salts with nearly degenerate d orbitals Fe's Mössbauer splittings were mostly 1.6 to 3 times too large."}, "notes": ["The gradients are for atoms at rest. Vzz is the tensor's principal value of largest size. A coupling is the size of eQVzz/h, for the isotope's tabulated quadrupole moment Q (Stone, IAEA, INDC(NDS)-0833, 2021). A site's number counts its element's sites in the structure's order.", "Spin–orbit coupling is left out, which can move the gradients at and beside Np. In our tests it moved some heavy elements' by next to nothing, and Bi's in Bi₂Se₃ by over half.", "The gradients are those of the magnetic state, whose order, uneven filling of the orbitals or slight distortion can give a site a gradient or an asymmetry that the structure's symmetry forbids. Where it makes a site's atoms differ, the largest is given. An NQR line leaves out the hyperfine field of that order, which would split it.", "The remaining notes are on the crystal's structure and ground state.", "A partly filled 5f shell has several states in r²SCAN, and a calculation can end in one that is up to 0.1 eV per atom above the lowest, with another gap and another ranking of the magnetic orders. In our tests, r²SCAN's volumes for metals with moments on uranium, plutonium or americium ran from 6% too small to 15% too large.", "The ground state's moments on neptunium are the spins alone, without the orbital moments that spin–orbit coupling brings. The real moments on neptunium, and their order, may be quite different, and in many such metals they vanish.", "DFT can miss strong correlation in the 5f bands of neptunium, so the real states at the Fermi level may be quite different.", "r²SCAN can give a metal moments that are too large, or that the real one lacks, and can choose the wrong order."], "caution": "Some of these results are doubtful; see the notes after them.", "structure": {"origin_choice": 2, "cell": {"a": 3.926, "c": 10.011}, "sites": [["Np", "2c", 0.25, 0.25, 0.2653], ["Cu", "2a", 0.75, 0.25, 0], ["As", "2b", 0.75, 0.25, 0.5], ["As", "2c", 0.25, 0.25, 0.8469]], "relaxed_in": "r²SCAN", "starting_structure": "a calculated one from the Open Quantum Materials Database"}, "values": {"sites": {"Np": {"Vzz_1e21_V_per_m2": null}, "Cu": {"Vzz_1e21_V_per_m2": 0.27, "asymmetry": 0.0, "Vzz_axis": "along c", "isotope": "63Cu", "quadrupole_coupling_size_MHz": 1.43, "highest_NQR_line_MHz": 0.716}, "As1": {"Vzz_1e21_V_per_m2": -29.3, "asymmetry": 0.0, "isotope": "75As", "quadrupole_coupling_size_MHz": 220, "highest_NQR_line_MHz": 110}, "As2": {"Vzz_1e21_V_per_m2": 4.27, "asymmetry": 0.0, "isotope": "75As", "quadrupole_coupling_size_MHz": 32.1, "highest_NQR_line_MHz": 16.0}}}, "ground_state": {"method": "r²SCAN", "program": "dft", "energy_above_hull_meV_per_atom": 11, "magnetic_order": "antiferromagnetic"}, "notes_on_the_results": {"notes": ["In 10²¹ V/m², Vzz comes out as +2.78 (asymmetry 0.00) at Np. That isn't given as a value, since the f shell may be partly filled, and this calculation can't be relied on for which of its orbitals are filled.", "By Löwdin's projections, Cu's d orbitals hold 9.74 electrons, and dxy + dx²−y² − (dxz + dyz)/2 − dz² is +0.03, with z along the axis of Vzz. These counts move charge from anions to cations, so they compare only between sites with like neighbours, and to about 0.03 electron. A positive imbalance makes Vzz more positive, but uneven p orbitals, which aren't counted, often outweigh it.", "At As1 and As2, a coarser mesh of k-points may change the gradient by up to a quarter, or by 0.04 × 10²¹ V/m² where it is small.", "The remaining notes are on the crystal's structure and ground state.", "The crystal lies 11 meV per atom above another structure of this formula, one from our own calculations in space group I4/mmm.", "Against the structure on which the magnetic orders were first compared, the lowest one's relaxation strains the crystal by up to 3.2% and shifts atoms by up to 0.04 Å."]}, "run_times": {"this_property": ["r²SCAN single point with electric field gradients, 2 runs (16 atoms, spin-polarised): 58 s (294 k-points) and 98 s (640 k-points) on 16 vCPUs (AMD EPYC).", "r²SCAN single point (16 atoms, 280 k-points, spin-polarised): 3.3 min on 16 vCPUs (Intel Xeon).", "Together these used 94 vCPU-minutes."]}}